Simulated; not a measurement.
{"formula": "Y4AlTe", "space_group": "Pnma", "property": "orbital make-up of the electronic states", "method": {"name": "r²SCAN, with Löwdin's projections of the states", "program": "our DFT code", "known_error": "In our tests on 61 crystals, our DFT code and VASP agreed within 0.05 eV on a centre and 1 point on a share nine times in ten, but another choice of orbitals often changes a share by 10 to 60% of itself, and typically moves a centre by 0.1 eV, or by 0.3 for an early metal's d and 0.7 for a metal's p."}, "notes": ["Our DFT code projects the states on free atoms' orbitals, made orthogonal by Löwdin's method, and our own script averages over energy, so counts and shares are approximate.", "A shell's centre is the mean energy of the middle 80% of its filled states, over all its element's atoms, and its marks are the means around their 10% and 90% points. Its count includes its share of the bonds, so a formally empty shell has one too.", "Energies are from the Fermi level, and states are counted down to −17 eV. A shell may have gaps between its marks, so its centre is a mean and needn't be a level. Weight in a distant band can pull a mark far out, and the centre too.", "Densities of states are of both spins, and are converged to about 5%, except beside narrow peaks and in dips. Those at the Fermi level are averaged over about 0.1 eV, so beside a steep edge they take in its tail.", "The rest of the states lies in shells that aren't named, such as most elements' outer s, or in no orbital, as between the atoms. Most metals' empty p shells aren't projected on, so their neighbours' counts and shares take in part of that weight.", "The d shell of Y is wide enough to take in part of the neighbours' states, so its weight in the filled states and at the Fermi level can be too high.", "These states are calculated without spin–orbit coupling, which would split Te 5p."], "caution": "The crystal's structure or ground state is in some doubt; see the notes after the results.", "values": {"filled_shells": {"Y 4d": {"electrons_per_atom": 2.1, "centre_eV": -1.37, "lower_mark_eV": -4.7, "upper_mark_eV": -0.2}, "Al 3p": {"electrons_per_atom": 2.6, "centre_eV": -1.53, "lower_mark_eV": -2.7, "upper_mark_eV": -0.5}, "Te 5s": {"electrons_per_atom": 1.6, "centre_eV": -12.41, "lower_mark_eV": -12.7, "upper_mark_eV": -11.9}, "Te 5p": {"electrons_per_atom": 4.5, "centre_eV": -4.15, "lower_mark_eV": -5.1, "upper_mark_eV": -2.9}}, "states_at_the_fermi_level_per_eV_per_atom": 0.7, "mean_states_per_eV_per_atom_in_ranges_from_the_fermi_level": {"−1.5 to 0 eV": 0.88, "−0.3 to 0 eV": 1.08, "0 to 0.3 eV": 0.65, "0 to 1.5 eV": 0.9}, "shares_at_the_fermi_level_percent": {"Y 4d": 84, "Al 3p": 4, "Te 5p": 1, "the rest": 10}, "states_at_the_fermi_level_per_eV_per_atom_of_its_element": {"Y 4d": 0.87, "Al 3p": 0.19, "Te 5s": 0.01, "Te 5p": 0.051}}, "structure": {"cell": {"a": 7.478, "b": 4.566, "c": 20.548}, "sites": [["Y", "4c", 0.0374, 0.25, 0.0723], ["Y", "4c", 0.08, 0.25, 0.7873], ["Y", "4c", 0.0838, 0.25, 0.3582], ["Y", "4c", 0.1392, 0.25, 0.5295], ["Al", "4c", 0.2265, 0.25, 0.9295], ["Te", "4c", 0.2145, 0.25, 0.2115]], "relaxed_in": "r²SCAN", "starting_structure": "a calculated one from the Alexandria database"}, "ground_state": {"method": "r²SCAN", "program": "our DFT code", "energy_above_hull_meV_per_atom": 79, "magnetic_order": "ferromagnetic", "kind_of_order_is_decided_in_this_method": false}, "notes_on_the_results": {"notes": ["Within 1.5 eV of the Fermi level the density of states, per eV and atom and averaged over about 0.1 eV, is highest (1.39) at −0.45 eV. It stays above half of that from −0.68 to +0.03 eV. Within 1.5 eV of the Fermi level it is lowest (0.34) at −0.80 eV.", "The remaining notes are on the crystal's structure and ground state.", "Started from a learned potential's guess instead, DFT relaxes the crystal into another form, with space group Pnma and 28.33 Å³ per atom, which is 18 meV per atom lower, and which the energy above the hull doesn't count.", "The magnetic order is undecided, since the lowest states are too close to rank with confidence. DFT often gives a metal weak moments that the real one lacks, so this one's may not be real."]}, "run_times": {"this_property": ["Our DFT code, r²SCAN single point with density of states (24 atoms, 120 k-points, 540-point k-mesh for the density of states, spin-polarised): 8.2 min on 16 vCPUs (Intel Xeon)."]}}